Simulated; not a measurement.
{"formula": "W(BO3)2", "space_group": "C2/m", "property": "effective masses", "method": {"name": "r²SCAN+rVV10 without spin–orbit coupling or phonons, as the bare bands' conductivity masses, averaged over each edge's carriers at 300 K", "program": "The DFT code and BoltzTraP2 26.3.1", "known_error": "In our tests against HSE06 with spin–orbit coupling, r²SCAN's mean masses were 8% off for the electrons of 12 semiconductors and 13% off for the holes of nine, which were mostly too light."}, "notes": ["The layers lie in the ab plane.", "A carrier's mass is the harmonic mean over directions.", "The distance to the next band is the least at one k-point, among the states within 0.1 eV of the edge.", "Spin–orbit coupling on its heavy atoms can change the masses markedly.", "The remaining notes are on the crystal's structure and ground state.", "The gap in r²SCAN+rVV10 is typically 20 to 30% too narrow, by our tests."], "structure": {"cell": {"a": 8.718, "b": 5.022, "c": 4.888, "beta": 97.69}, "sites": [["W", "2a", 0, 0, 0], ["B", "4i", 0.3392, 0, 0.2285], ["O", "4i", 0.185, 0, 0.2549], ["O", "8j", 0.0847, 0.2653, 0.7897]], "relaxed_in": "r²SCAN+rVV10", "starting_structure": "a calculated one from the Alexandria database"}, "values": {"electron_mass_mₑ": 0.86, "electron_masses_by_direction_mₑ": {"along b": 0.61, "along a": 0.64, "normal to the ab plane": 3.3}, "electron_mass_within_layers_mₑ": 0.62, "electron_density_of_states_mass_mₑ": 1.0, "effective_density_of_conduction_states_at_300_K_per_cm3": 2.6e+19, "conduction_bottom_at": "Γ", "distance_to_the_next_conduction_band_eV": 0.85, "hole_mass_mₑ": 1.9, "hole_masses_by_direction_mₑ": {"along b": 1.2, "at 5° from a": 1.5, "at 5° from the normal to the ab plane": 15}, "hole_mass_within_layers_mₑ": 1.3, "hole_density_of_states_mass_mₑ": 2.8, "effective_density_of_valence_states_at_300_K_per_cm3": 1.1e+20, "valence_top_at": "Γ", "distance_to_the_next_valence_band_eV": 0.52}, "ground_state": {"method": "r²SCAN+rVV10", "program": "dft", "energy_above_hull_meV_per_atom": 127, "magnetic_order": "none"}, "run_times": {"this_property": ["r²SCAN+rVV10 single point with band energies, 5 runs (9 atoms, 90 k-points): from 3 s (bands at 137 k-points) to 8 s (bands at 320 k-points) on 16 vCPUs (AMD EPYC), summing to 27 s.", "BoltzTraP2, band interpolation and Boltzmann transport (9 atoms, 2 bands, 620 irreducible k-points): 9 s on 4 vCPUs (AMD EPYC).", "Together these used 7.8 vCPU-minutes."]}}